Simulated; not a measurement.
{"material": "amorphous Ge₂₂Se₆₆S₇Te₅", "family": "selector and phase-change alloys", "design": {"base": "Se", "second": "Te", "second_percent": 5, "third": "Ge", "third_percent": 22, "fourth": "S", "fourth_percent": 7}, "nominal_atomic_percent": {"Ge": 22.0, "S": 7.0, "Se": 66.0, "Te": 5.0}, "method": "One cell of this glass, which learned potentials quenched from the melt and DFT then relaxed. One cell's values scatter about the glass's. The melts were cooled under a load, which was chosen to bring six trial glasses near their measured densities. So fast a quench leaves more disorder than a real glass has, and the composition may really crystallise or unmix. VASP then calculated the cells in r²SCAN+rVV10 at one k-point, without spin. A cell counts as relaxed if no force is over 0.15 eV/Å. A learned potential proposes how the ions follow a strain or a field, and directions in which it slides are pinned. That can leave one cell's modulus a fifth too high. The moduli are Voigt's averages, an upper bound. Neighbours are counted within 0.4 Å of the sum of their covalent radii but not across four-membered rings, and their means are over the atoms. The mean bond length averages each kind of bond's median. The formation energy is from the elements' crystals and molecules, whose runs had their own cutoff and k-meshes, with no correction. The electrons' responses are plain r²SCAN's. The spectrum is of independent electrons on a finer mesh, with the empty bands raised by HSE06's shift. Tauc's line is fitted where α is 100,000 to 400,000 per cm. The index is at 1550 nm, from that spectrum alone. The index leaves out the defects' absorption, below the Tauc gap or under 0.25 eV in r²SCAN. A nearly gapless cell's index can be a fifth from the others'.", "check_against_measurements": {"summary": "Against measurements on chalcogenide films and glasses, this method's mean error, and its root-mean-square error in a change, were: density 3% low and 4% (32 cases, and 1 with no value); Young's modulus 14% low and 20% (32 cases); index 7% high and 11% (18 cases); dielectric constant κ 4% high and 24% (8 cases, and 2 with no value); Tauc gap 22% low and 29% (27 cases). Over amorphous materials of all sorts, they were 1% high and 2% for 50 bond lengths, and 1% high and 13% for 53 coordination numbers. Between like materials the Tauc gap did no better than predicting no change. There were too few cases to judge dielectric constant κ. No formation energy or thermal conductivity was compared.", "properties": {"density": {"bar": "met", "least_change_taken_as_resolved": "10%"}, "Young's modulus": {"bar": "missed, with an error in a change of 20%, against a bar of 13% and 44% for predicting no change", "least_change_taken_as_resolved": "22%"}, "refractive index": {"bar": "missed, with an error in a change of 11%, against a bar of 3.5% and 22% for predicting no change", "least_change_taken_as_resolved": "13%"}, "mean bond length": {"bar": "missed, with an error in a change of 2.7% among films, against a bar of 2% and 22% for predicting no change", "least_change_taken_as_resolved": "4%"}, "mean coordination number": {"bar": "missed, with an error in a change of 13% (15% among films), against a bar of 10% and 69% for predicting no change", "least_change_taken_as_resolved": "17%"}}, "failed": {"Tauc gap, between like materials": "an error in a change of 29%, against a bar of 9% and 24% for predicting no change"}}, "atoms_in_the_cell": {"Ge": 22, "S": 7, "Se": 66, "Te": 5}, "density_g_per_cm3": 4.165, "youngs_modulus_gpa": 15.874, "mean_coordination": 2.44, "mean_bond_length_angstrom": 2.375, "formation_energy_ev_per_atom": -0.123, "bulk_modulus_gpa": 12.082, "shear_modulus_gpa": 6.196, "failures": [], "structure_from_the_learned_potential": {"cubic_cell_side_angstrom": 14.599, "positions_angstrom": {"Ge": [[7.895, 12.244, 9.973], [13.414, 10.187, 6.563], [12.489, 9.339, 0.852], [8.133, 10.974, 2.23], [6.367, 3.608, 0.495], [13.446, 4.147, 12.003], [12.221, 2.206, 2.445], [4.313, 1.443, 10.394], [1.921, 9.208, 10.762], [8.154, 13.824, 3.204], [7.281, 5.965, 12.405], [5.092, 5.447, 3.103], [10.659, 6.156, 10.757], [13.641, 4.924, 8.567], [5.244, 9.926, 10.006], [4.856, 9.213, 2.725], [2.214, 0.666, 12.491], [13.362, 1.357, 9.246], [8.421, 9.009, 11.182], [10.603, 13.447, 9.647], [1.209, 11.932, 4.961], [14.501, 2.223, 0.388]], "S": [[0.094, 5.207, 10.494], [8.297, 11.11, 11.854], [8.065, 6.527, 5.133], [10.396, 9.209, 0.011], [7.604, 8.068, 13.029], [12.092, 8.419, 6.831], [7.946, 4.975, 14.28]], "Se": [[9.511, 11.808, 8.298], [2.024, 7.593, 12.522], [9.333, 8.905, 1.931], [9.371, 0.986, 4.235], [5.92, 0.052, 3.158], [3.387, 8.942, 8.91], [4.701, 10.06, 12.327], [10.987, 4.166, 3.015], [4.122, 4.201, 14.493], [8.282, 11.796, 4.455], [14.308, 11.073, 8.588], [8.655, 14.374, 10.693], [11.315, 5.204, 8.654], [14.148, 13.329, 6.01], [3.008, 12.161, 6.499], [13.886, 9.824, 13.585], [6.776, 3.804, 2.812], [4.993, 5.668, 11.767], [14.084, 6.477, 3.114], [8.919, 12.937, 1.127], [14.235, 9.218, 10.076], [3.82, 0.918, 8.119], [5.872, 10.931, 1.453], [5.115, 9.428, 5.087], [5.953, 7.293, 1.9], [5.342, 4.569, 9.727], [14.555, 2.467, 2.744], [2.534, 9.254, 2.03], [11.511, 0.408, 8.122], [7.94, 5.66, 7.237], [2.712, 11.217, 11.808], [8.512, 5.206, 10.522], [12.489, 7.033, 1.504], [0.425, 4.202, 13.796], [0.166, 6.485, 7.143], [12.208, 12.034, 5.659], [3.118, 4.362, 5.951], [12.56, 11.295, 2.186], [0.43, 9.691, 4.888], [2.497, 2.682, 11.29], [11.592, 0.356, 3.804], [7.157, 1.516, 14.337], [4.878, 5.897, 5.399], [6.633, 2.321, 5.915], [12.179, 1.804, 0.091], [6.372, 2.581, 10.441], [14.111, 2.832, 7.552], [11.137, 13.012, 13.268], [11.631, 5.449, 12.8], [11.025, 8.647, 4.863], [5.951, 0.501, 7.228], [8.522, 3.45, 6.889], [0.552, 14.379, 9.488], [2.267, 5.533, 7.74], [4.875, 11.78, 5.166], [10.694, 8.532, 10.704], [12.422, 2.135, 11.284], [12.016, 12.243, 11.175], [1.615, 13.116, 2.957], [7.036, 8.53, 9.336], [5.666, 12.139, 9.208], [8.747, 8.591, 5.437], [0.399, 13.908, 11.759], [14.292, 7.61, 12.801], [4.312, 14.254, 11.996], [1.751, 0.715, 0.211]], "Te": [[13.163, 12.818, 0.236], [2.925, 4.406, 2.147], [12.584, 5.082, 4.722], [5.397, 14.568, 0.671], [2.281, 11.527, 1.026]]}}, "structure_relaxed_by_dft": {"cubic_cell_side_angstrom": 14.516, "positions_angstrom": {"Ge": [[7.803, 12.182, 9.871], [13.28, 10.208, 6.512], [12.367, 9.529, 0.799], [8.003, 10.905, 2.312], [6.436, 3.495, 0.516], [13.404, 4.206, 11.923], [12.109, 2.278, 2.549], [4.278, 1.415, 10.276], [1.814, 9.289, 10.673], [8.018, 13.752, 3.274], [7.248, 5.889, 12.379], [5.272, 5.292, 3.211], [10.592, 6.197, 10.681], [13.633, 5.066, 8.502], [5.126, 9.875, 9.885], [5.014, 8.922, 2.875], [2.169, 0.732, 12.383], [13.26, 1.49, 9.108], [8.266, 8.956, 11.147], [10.515, 13.468, 9.543], [1.151, 11.717, 4.68], [14.342, 2.302, 0.386]], "S": [[0.171, 5.269, 10.446], [8.122, 11.071, 11.791], [8.056, 6.433, 5.171], [10.237, 9.343, 0.027], [7.525, 8.004, 13.02], [12.005, 8.423, 6.925], [8.019, 4.846, 14.184]], "Se": [[9.465, 11.781, 8.215], [1.957, 7.83, 12.576], [9.275, 8.903, 1.965], [9.317, 0.946, 4.318], [5.778, 0.086, 3.192], [3.26, 8.902, 8.798], [4.566, 10.132, 12.194], [11.015, 4.199, 3.451], [4.183, 4.173, 0.017], [8.155, 11.726, 4.548], [14.254, 11.15, 8.473], [8.537, 14.331, 10.608], [11.292, 5.323, 8.563], [14.085, 13.269, 5.687], [2.858, 12.009, 6.321], [13.529, 9.952, 13.273], [6.947, 3.636, 2.818], [4.949, 5.538, 11.803], [14.165, 6.362, 2.586], [8.793, 12.858, 1.2], [14.039, 9.325, 9.993], [3.776, 0.749, 8.038], [5.744, 10.731, 1.534], [5.244, 9.307, 5.246], [6.316, 7.094, 2.113], [5.291, 4.61, 9.666], [14.476, 2.388, 2.753], [2.71, 8.444, 2.481], [11.384, 0.538, 8.013], [8.007, 5.554, 7.278], [2.638, 11.347, 11.571], [8.477, 5.165, 10.477], [12.311, 7.223, 1.45], [0.496, 4.221, 13.683], [0.387, 6.602, 7.173], [12.075, 12.041, 5.585], [3.145, 4.221, 5.937], [12.421, 11.496, 2.119], [0.253, 9.531, 4.768], [2.497, 2.728, 11.147], [11.486, 0.281, 3.677], [7.128, 1.368, 14.264], [5.02, 5.648, 5.533], [6.6, 2.207, 5.896], [11.987, 2.083, 0.142], [6.34, 2.588, 10.186], [13.96, 2.978, 7.396], [11.074, 13.19, 13.14], [11.602, 5.522, 12.712], [10.978, 8.518, 4.928], [5.944, 0.383, 7.215], [8.498, 3.332, 6.869], [0.524, 14.417, 9.302], [2.367, 5.401, 7.769], [4.859, 11.638, 5.181], [10.552, 8.565, 10.695], [12.343, 2.225, 11.174], [11.87, 12.235, 11.092], [2.09, 12.35, 2.584], [6.917, 8.428, 9.283], [5.6, 12.066, 9.035], [8.682, 8.515, 5.463], [0.359, 13.909, 11.569], [14.118, 7.715, 12.727], [4.28, 14.214, 11.972], [1.617, 0.731, 0.175]], "Te": [[13.104, 13.008, 0.187], [3.104, 4.181, 2.341], [13.003, 5.267, 4.6], [5.277, 14.45, 0.711], [1.865, 10.324, 1.048]]}}, "run_times": ["melt and quench on a learned NEP in LAMMPS, and an anneal on PET-MAD-S 1.6, 6 runs (100 atoms): 722 to 1,755 s each on 4 vCPUs (AMD EPYC, Intel Xeon).", "r²SCAN+rVV10 relaxation in VASP, 6 runs (100 atoms): 375 to 1,926 s each on 16 vCPUs (AMD EPYC, Intel Xeon).", "r²SCAN response to a field in VASP, 3 runs (100 atoms): 1,198 to 2,534 s each on 16 vCPUs (AMD EPYC, Intel Xeon).", "r²SCAN+rVV10 force constants in VASP, 3 runs (100 atoms): 654 to 1,152 s each on 16 vCPUs (AMD EPYC, Intel Xeon).", "r²SCAN+rVV10 elastic constants in VASP, 6 runs (100 atoms): 1,204 to 1,800 s each on 16 vCPUs (AMD EPYC).", "HSE06 levels in VASP, 4 runs (100 atoms): 171 to 245 s each on 16 vCPUs (AMD EPYC).", "r²SCAN optical spectrum in VASP, 4 runs (100 atoms): 546 to 782 s each on 16 vCPUs (AMD EPYC, Intel Xeon).", "r²SCAN response to a field in VASP, with no result: 11,176 s on 16 vCPUs (AMD EPYC)."]}